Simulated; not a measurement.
{"formula": "In3Sn", "space_group": "P4/mmm", "property": "optical response and colour of a metal", "method": {"name": "r²SCAN", "program": "dft", "known_error": "In our tests on 21 metals, its reflectance near 633 nm missed the measured one by 4 percentage points in the median, but by 19 to 28 in copper, TiN and AuAl₂, and in an earlier test by 38 in VN."}, "notes": ["The spectrum is that of independent particles, without local fields or spin–orbit coupling. The free electrons' damping isn't calculated, but taken as 0.1 eV. The transitions between bands are smeared by 0.1 eV, and their lifetimes, which would smooth peaks and dips, are left out.", "A reflectance is a flat surface's at normal incidence, and the colour is that of its mirror reflection in daylight. They and ε are means over polarisations. The film is free-standing and has that mean ε, and the sunlight is AM1.5G. The sphere is far smaller than the wavelength, and a value for a range is a mean over photon energy.", "The lowest plasmon is taken as the first energy at which ε₁ rises through zero with an ε₂ under 2, or under 5 if that zero is sharp. The strongest peak of energy loss can lie far higher. Over 8 eV ε₁ often grazes zero, so the plasmon can be many eV wide, and another zero could have counted. Its energy hasn't been tested against measurement.", "The remaining notes are on the crystal's structure and ground state.", "r²SCAN puts grey tin, the reference for Sn, about 0.1 eV per atom too far below white tin, the metal (against the real difference in Mehl et al., arXiv:2010.07168). So a metal's formation energy can be about 0.1 eV too high for each Sn atom, as our fit to measured intermetallics also finds, with a wide scatter. That changes its energy above the hull only where elemental Sn is a competing phase."], "structure": {"cell": {"a": 4.88, "c": 4.458}, "sites": [["In", "1a", 0, 0, 0], ["In", "2e", 0, 0.5, 0.5], ["Sn", "1c", 0.5, 0.5, 0]], "relaxed_in": "r²SCAN", "starting_structure": "a calculated one from the Alexandria database"}, "values": {"unscreened_plasma_energy_of_free_electrons_eV": 9.89, "least_unscreened_plasma_energy_over_polarisations_eV": 9.61, "polarisation_of_plasmon_and_onset": "none, as they are those of the mean ε", "lowest_plasmon_eV": 11.71, "interband_onset_eV": null, "reflectance_percent": {"450 nm": 88, "550 nm": 87, "633 nm": 88, "650 nm": 88}, "permittivity_at_633_nm": {"ε1": -40, "ε2": 20}, "interband_ε2": {"0.5 eV": 103, "0.75 eV": 78, "1 eV": 37, "1.25 eV": 27, "1.5 eV": 32, "2 eV": 17, "3 eV": 5.6, "5 eV": 1.1}, "plasmonic_quality_−ε1/ε2_at_633_nm": 2.0, "colour_CIELAB": {"L*": 95, "a*": 0, "b*": 0, "C*": 1}, "sunlight_absorbed_by_an_opaque_piece_percent": 11, "daylight_through_a_10_nm_film_percent": 13, "width_of_hyperbolic_range_eV": 0.0, "absorption_of_a_small_sphere_in_water_um2_per_um3": {"400 to 700 nm": 4.2, "700 to 1350 nm": 1.2}, "mean_interband_ε2_from_800_to_2500_nm": 52}, "ground_state": {"method": "r²SCAN", "program": "dft", "energy_above_hull_meV_per_atom": 73, "magnetic_order": "none"}, "notes_on_the_results": {"notes": ["The free electrons' plasma energy is 9.89 eV (10.0 across c and 9.6 along c). With the transitions between bands, the lowest plasmon lies at 11.71 eV, where the mean ε₁ rises through zero and ε₂, with the free electrons' part, is 0.10.", "The mean ε₂ of the transitions between bands is already over 1 at 0.3 eV, the lowest energy that is looked at, so no onset is given. A clear window, in which it stays under 1 just above the plasmon, is looked for only where the plasmon lies under 5 eV.", "At 633 nm, depending on the polarisation, it reflects 89% across c and 86% along c, a contrast of 3 points.", "The absorption of a small sphere of it in water has no strong, clear peak between 0.5 and 5 eV, but rises to 63 μm² per μm³ by 5 eV. The sphere's plasmon needs ε₁ near −3.5 and a small ε₂.", "The remaining notes are on the crystal's structure and ground state.", "The crystal's relaxation began in space group Pmmm with 4 atoms in the primitive cell, and ended within 0.03 Å of the higher symmetry of space group P4/mmm."]}, "run_times": {"this_property": ["r²SCAN single point with independent-particle optics (4 atoms, 588 k-points, 30 empty bands): 8.5 min on 4 vCPUs (AMD EPYC)."]}}